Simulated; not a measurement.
{"formula": "Ca2MgSb2", "space_group": "Cmc2_1", "property": "surface energy and band edges", "of": {"face": "(0 1 0)", "termination": "Ca, with Sb at 2.15 Å beneath it as cut"}, "method": {"name": "r²SCAN+rVV10 on a slab, with HSE06 for the band edges that are marked so", "program": "dft", "known_error": "In our tests on ten faces, ionisation energies were on average 0.4 eV off in HSE06 and 0.8 in r²SCAN, and up to 1.1 and 1.7 too low (MgO), and seven faces' affinities 0.3 and 0.4 eV off on average, and up to 0.9 and 1.2; the surface energy is untested."}, "notes": ["The cut isn't flat, but goes round some atoms.", "The slab is bare and stoichiometric. A learned potential (PET-OMat) chose its cut and starting positions, from which r²SCAN+rVV10 relaxed it, with its middle held. A reconstruction may have been missed.", "The remaining notes are on the crystal's structure and ground state.", "Without spin–orbit coupling, a narrow gap in r²SCAN+rVV10 of a compound of Sb, Te, Hg or Tl can be too wide as well as too narrow.", "With spin–orbit coupling a gap in r²SCAN+rVV10 is usually too narrow, so it needn't be nearer the real one than the gap without."], "caution": "Some of these results are doubtful; see the notes after them.", "values": {"surface_energy_J_per_m2": 0.81, "ionisation_energy_eV": 2.88, "electron_affinity_eV": 2.07, "ionisation_energy_hse06_eV": 2.94, "electron_affinity_hse06_eV": 1.93, "gap_at_face_eV": 0.81, "tensile_surface_stress_averaged_over_directions_N_per_m": -0.4, "outer_atoms_move_out_from_slab_middle_A": {"Ca": -1.67}}, "structure": {"cell": {"a": 4.631, "b": 17.309, "c": 7.39}, "sites": [["Ca", "4a", 0, 0.0254, 0], ["Ca", "4a", 0, 0.1987, 0.3209], ["Mg", "4a", 0, 0.4013, 0.1663], ["Sb", "4a", 0, 0.177, 0.767], ["Sb", "4a", 0, 0.4349, 0.7834]], "relaxed_in": "r²SCAN+rVV10", "starting_structure": "a calculated one from the Open Quantum Materials Database", "slab": {"atoms": 30, "thickness_A": 26.0, "surface_cell": {"a": 4.63, "b": 7.39, "gamma": 90.0}}}, "ground_state": {"method": "r²SCAN+rVV10", "program": "dft", "energy_above_hull_meV_per_atom": 0, "magnetic_order": "none"}, "notes_on_the_results": {"notes": ["Relaxing forms new Ca–Sb bonds of 3.04 Å in place of severed ones.", "It moves Ca atoms by up to 2.4 Å, so the values are of a face that has rearranged, and may no longer end as it was cut.", "The cut breaks 17.5 Ca–Sb (3.28 to 3.32 Å) bonds per nm², besides 5.8 Ca–Ca (3.82 Å) contacts, for the two new faces together.", "The values leave out spin–orbit coupling, which takes the crystal's gap from 0.81 to 0.68 eV, and can move both band edges.", "Another cut of this face gives 0.8 J/m²."]}, "run_times": {"this_property": ["The learned potential PET-OMat, first guess at the structure, which DFT may not use (10 atoms): 7 s on 4 vCPUs (Intel Xeon).", "The learned potential PET-OMat, screening and relaxations of candidate slabs, 4 runs (at most 128 atoms): from 46 s (1 face) to 7.2 min (13 faces) on 16 vCPUs (AMD EPYC), summing to 12 min.", "r²SCAN+rVV10 single point, 17 runs: from 10 s (20 atoms, 28 k-points, cell with vacuum) to 3.7 min (60 atoms, 42 k-points, cell with vacuum) on 16 vCPUs (AMD EPYC), summing to 18 min.", "r²SCAN+rVV10 single point, 6 runs: from 22 s (20 atoms, 12 k-points, cell with vacuum) to 32 s (10 atoms, 120 k-points) on 4 vCPUs (AMD EPYC), summing to 2.6 min.", "r²SCAN+rVV10 relaxation in a fixed cell, 6 runs (cell with vacuum): from 15 s (20 atoms, 15 k-points, 4 steps) to 74 s (80 atoms, 6 k-points, 6 steps) on 16 vCPUs (AMD EPYC), summing to 3.9 min.", "r²SCAN+rVV10 single point with band energies, 3 runs (cell with vacuum): from 53 s (30 atoms, 28 k-points, bands at 22 k-points) to 4.0 min (80 atoms, 8 k-points, bands at 14 k-points) on 16 vCPUs (AMD EPYC), summing to 5.8 min.", "r²SCAN+rVV10 single point with band energies, 2 runs (10 atoms, bands at 1 k-point): 13 s (48 k-points) and 16 s (80 k-points) on 4 vCPUs (AMD EPYC).", "HSE06 single point with band energies (10 atoms, 48 k-points, bands at 2 k-points): 37 s on 16 vCPUs (AMD EPYC).", "HSE06 single point, 3 runs (cell with vacuum): from 40 s (20 atoms, 12 k-points) to 2.3 min (50 atoms, 3 k-points) on 16 vCPUs (AMD EPYC), summing to 3.8 min.", "Together these used 12 vCPU-hours.", "These runs were for 6 cuts of its faces together."]}}